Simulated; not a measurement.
{"formula": "Co5Pt", "space_group": "Cmmm", "property": "magnetocrystalline anisotropy and orbital moments", "method": {"name": "r²SCAN with spin–orbit coupling, in the projected form, by second variation, summed by tetrahedra", "program": "dft", "known_error": "On 20 ferromagnetic metals in our tests, given their measured structures and orders, it had the measured easy direction for 16 and the anisotropy constant within a factor of two for 10, but another order can reverse its sign. r²SCAN has no unique form for spins that can tilt. On 60 random magnets with small cells, in the DFT code but with smearing, older PAW data and coarser k-meshes, the spin–orbit part in its multicollinear form, which we trust less, differed from the projected form's by a median of 21%, and had the other sign for 6. In the projected form, second variation came within 10% of self-consistent runs for 56 of the 58 of those that had both."}, "notes": ["The anisotropy field is 2K/M, the magnetic hardness is √(K/μ₀M²), and the bound on the energy product is for a coercivity as large as that field.", "With so heavy an element, second variation can be a third off a self-consistent result.", "The anisotropy is for 0 K, and includes the dipolar energy. We haven't tested the orbital moments against measurements.", "An element's sites are numbered as they come in the structure.", "The remaining notes are on the crystal's structure and ground state.", "r²SCAN puts the magnetic metals Cr, Fe and Co too low in energy beside many of their compounds, so one that has been made can seem unstable, most of all where that element is among its competing phases.", "r²SCAN can give a metal moments that are too large, or that the real one lacks, and can choose the wrong order."], "structure": {"cell": {"a": 3.607, "b": 10.829, "c": 3.608}, "sites": [["Co", "2a", 0, 0, 0], ["Co", "4i", 0, 0.3275, 0], ["Co", "4j", 0, 0.172, 0.5], ["Pt", "2c", 0.5, 0, 0.5]], "relaxed_in": "r²SCAN", "starting_structure": "a calculated one from the Alexandria database"}, "values": {"anisotropy_constant_MJ_per_m3": 0.98, "anisotropy_energy_meV_per_magnetic_atom": 0.086, "easy_axis": "a", "hard_axis": "b", "direction_is_clear_of_the_k_point_error": true, "anisotropy_field_T": 1.5, "magnetic_hardness_parameter": 0.68, "bound_on_the_energy_product_kJ_per_m3": 538, "spin_magnetisation_T": 1.64, "orbital_moments_μB": {"spins along a": {"Co1": 0.072, "Co2": 0.07, "Co3": 0.07, "Pt": 0.099}, "spins along c": {"Co1": 0.075, "Co2": 0.072, "Co3": 0.067, "Pt": 0.099}}}, "ground_state": {"method": "r²SCAN", "program": "dft", "energy_above_hull_meV_per_atom": 37, "magnetic_order": "ferromagnetic"}, "notes_on_the_results": {"notes": ["Spin–orbit coupling is added to the collinear state by second variation. In r²SCAN the spin moments within atomic spheres are Co1 2.07, Co2 2.04, Co3 1.99, Pt 0.37 μB. The magnetic atoms are taken to be those of Co1, Co2 and Co3.", "The easiest direction is a. Spins along c cost 0.086 meV per magnetic atom more, and along b, the hardest, 0.293. The barrier between the first two is K = 0.98 MJ/m³, to within about 0.09 from the k-points and how they are summed.", "In meV per magnetic atom, the energy along c less that along a is made of +0.074 from spin–orbit coupling in second variation with smearing, +0.012 from removing the smearing and +0.000 from the dipolar fields between the atoms (without a sample's shape). Half the change in each element's spin–orbit energy is Co +0.031, Pt +0.030. That splits what two elements cause together equally between them, and would add up to the first part if second order were exact.", "Orbital moments are means over a site's atoms, projected on orthogonalised (Löwdin) atomic orbitals, in second variation, and positive where parallel to the atom's spin.", "The dipolar part is summed over the spin density of the run without spin–orbit coupling. It leaves out each atom's field on itself, taking an atom to be all the points that lie nearest to it.", "In its projected form, r²SCAN sees the spin density only along the direction that is being tested, so a tilt of the spins away from that direction has no exchange field.", "The finest k-mesh has 15,552 points. The directions' energies are summed on it by tetrahedra, which have no smearing but converge more slowly with the k-mesh. The density, the spin and orbital moments and the elements' shares have a Gaussian smearing of 0.1 eV. The PAW data and the cutoff, of 627 eV, are the defaults of the DFT code."]}, "run_times": {"this_property": ["r²SCAN single point (6 atoms, 576 k-points, spin-polarised): 62 s on 4 vCPUs (Intel Xeon).", "NumPy and SciPy, dipolar sum over the spin density: 6 s on 4 vCPUs (Intel Xeon).", "r²SCAN single point with force-theorem magnetic anisotropy, continued from the converged state, 2 runs (6 atoms, 576 k-points, spin-polarised): 7.1 min (4,608-point k-mesh for the non-self-consistent bands) and 16 min (15,552-point k-mesh for the non-self-consistent bands) on 4 vCPUs (Intel Xeon).", "Together these used 95 vCPU-minutes."]}}